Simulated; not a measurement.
{"formula": "IrBe5", "space_group": "F-43m", "property": "Mössbauer parameters", "of": {"nucleus": "193Ir"}, "method": {"name": "r²SCAN", "program": "dft", "known_error": "In our tests its isomer shifts missed 7 measured ones by 0.12 mm/s on average, of a range of 2.5, but none was in an alloy."}, "notes": ["The parameters are for atoms at rest. They are calculated with harder PAW data than usual. Velocities are for the γ ray of 73 keV.", "The isomer shift is against Ir metal, from the density at the nucleus by a straight line that is fitted to the measured shifts of 7 sites. So few sites make the known error itself unsure, and five of them are complex ions, which we calculated in salts of our own choice.", "The line was fitted to shifts from −2.26 to +0.26 mm/s, so one outside that range may be further off.", "The values leave out spin–orbit coupling."], "structure": {"cell": {"a": 5.933}, "sites": [["Ir", "4a", 0, 0, 0], ["Be", "4c", 0.25, 0.25, 0.25], ["Be", "16e", 0.6252, 0.6252, 0.6252]], "relaxed_in": "r²SCAN", "starting_structure": "a calculated one, made by putting other elements into a structure from the Materials Project or the Crystallography Open Database and relaxing it with the learned potential PET-OMat"}, "values": {"sites": {"Ir": {"isomer_shift_mm_per_s": 0.27, "quadrupole_splitting_mm_per_s": 0}}}, "ground_state": {"method": "r²SCAN", "program": "dft", "energy_above_hull_meV_per_atom": 0, "magnetic_order": "none"}, "notes_on_the_results": {"notes": ["By Löwdin's projections, Ir's d orbitals hold 7.86 electrons. These counts move charge from anions to cations, so they compare only between sites with like neighbours, and to about 0.03 electron."]}, "run_times": {"this_property": ["r²SCAN single point with electric field gradients, 2 runs (6 atoms, 800 eV cutoff): 13 s (20×20×20 k-mesh) and 16 s (15×15×15 k-mesh) on 4 vCPUs.", "r²SCAN single point (6 atoms, 12×12×12 k-mesh): 6 s on 4 vCPUs (Intel Xeon).", "Together these used 2.3 vCPU-minutes."]}}